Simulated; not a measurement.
{"formula": "Rb3In3RuO8", "space_group": "R-3m", "property": "a calculation that gave no result", "of": {"calculation": "magnetocrystalline anisotropy", "settings": {"functional": "r2SCAN", "self-consistent": false}}, "method": {"name": "magnetocrystalline anisotropy, for the crystal as relaxed in r²SCAN", "program": "dft"}, "notes": ["The remaining notes are on the crystal's structure and ground state.", "r²SCAN can choose the wrong magnetic order, or give one to a crystal that really has none."], "caution": "The crystal's structure or ground state is in some doubt; see the notes after the results.", "structure": {"cell": {"a": 6.541, "c": 19.37}, "sites": [["Rb", "9d", 0.5, 0, 0.5], ["In", "9e", 0.5, 0, 0], ["Ru", "3a", 0, 0, 0], ["O", "6c", 0, 0, 0.2764], ["O", "18h", 0.155, 0.845, 0.0542]], "relaxed_in": "r²SCAN", "starting_structure": "a calculated one from the Alexandria database"}, "ground_state": {"method": "r²SCAN", "program": "dft", "energy_above_hull_meV_per_atom": 25, "magnetic_order": "antiferromagnetic", "kind_of_order_is_decided_in_this_method": false}, "notes_on_the_results": {"notes": ["The anisotropy is not settled, since second variation couldn't be solved, and self-consistent runs alone aren't made for an order of so low a symmetry. The finest k-mesh has 36 points, with a smearing of 0.05 eV.", "The remaining notes are on the crystal's structure and ground state.", "The magnetic order is undecided, since the lowest states are too close to rank with confidence.", "The gap depends on the order: in r²SCAN and on the same k-points, another state, with a net moment of 2.0 μB per formula unit, has a gap that is 0.07 eV narrower.", "Without a U, the gap in r²SCAN of a compound with moments on an open d shell can be several times too narrow.", "The ground state leaves out spin–orbit coupling, which is strong on Ru, and can change or remove the moments, and with them the order and any gap."]}, "run_times": {"this_calculation": ["r²SCAN single point with force-theorem magnetic anisotropy, stopped by an error (30 atoms, 36 k-points, spin-polarised): 72 s on 16 vCPUs (Intel Xeon).", "r²SCAN single point (30 atoms, 36 k-points, spin-polarised): 30 s on 16 vCPUs (Intel Xeon).", "pymatgen, Ewald sums of magnetic dipoles: 2 s on 4 vCPUs (AMD EPYC).", "Together these used 27 vCPU-minutes."]}}